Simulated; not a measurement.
{"formula": "K4Nb6O17", "space_group": "Pnma", "property": "relaxed structure and ground state", "method": {"name": "revPBE", "program": "dft", "in_general": "The crystal is relaxed with density functional theory in a plane-wave PAW code, using revPBE, a GGA functional, with spin. DFT starts from a learned potential's guess (PET-MAD or PET-OMat) where that lies near the starting structure, and from the starting structure too where the guess goes far. A few collinear magnetic orders are tried wherever a moment survives, and the relaxation keeps the starting symmetry unless such an order lowers it. All this is at 0 K, for perfectly ordered crystals, without zero-point energy, spin–orbit coupling, a Hubbard U or long-range dispersion forces."}, "values": {"volume_Å3_per_atom": 16.67, "density_g_per_cm3": 3.64, "formation_energy_eV_per_atom": -2.464, "band_gap_eV": 2.82, "least_direct_gap_eV": 2.82, "magnetic_order": "none"}, "structure": {"cell": {"a": 34.363, "b": 7.919, "c": 6.616}, "sites": [["K", "4c", 0.0169, 0.25, 0.2281], ["K", "4c", 0.081, 0.25, 0.6679], ["K", "4c", 0.2181, 0.25, 0.3268], ["K", "4c", 0.283, 0.25, 0.831], ["Nb", "4c", 0.4051, 0.25, 0.3479], ["Nb", "4c", 0.4492, 0.25, 0.8049], ["Nb", "8d", 0.1256, 0.0072, 0.2239], ["Nb", "8d", 0.1727, 0.0032, 0.7799], ["O", "4c", 0.12, 0.25, 0.201], ["O", "4c", 0.167, 0.25, 0.7591], ["O", "4c", 0.3439, 0.25, 0.2699], ["O", "4c", 0.3802, 0.25, 0.6858], ["O", "4c", 0.4291, 0.25, 0.0991], ["O", "4c", 0.4528, 0.25, 0.504], ["O", "4c", 0.4999, 0.25, 0.8607], ["O", "8d", 0.0693, 0.512, 0.2965], ["O", "8d", 0.1082, 0.5139, 0.8988], ["O", "8d", 0.1484, 0.0022, 0.4777], ["O", "8d", 0.1774, 0.0004, 0.074], ["O", "8d", 0.2222, 0.5223, 0.701]], "relaxed_in": "revPBE", "starting_structure": "a measured one from the Crystallography Open Database", "before_relaxation": {"space_group": "Pna2_1", "cell": {"a": 33.21, "b": 6.46, "c": 7.83}, "sites": [["K", "4a", 0.0214, 0.2052, 0], ["K", "4a", 0.0819, 0.6661, 0.0043], ["K", "4a", 0.2177, 0.3547, 0.0033], ["K", "4a", 0.2209, 0.3489, 0.5058], ["Nb", "4a", 0.0499, 0.3198, 0.4928], ["Nb", "4a", 0.0954, 0.8631, 0.4925], ["Nb", "4a", 0.1252, 0.2442, 0.7553], ["Nb", "4a", 0.1272, 0.2325, 0.2395], ["Nb", "4a", 0.1741, 0.7941, 0.2464], ["Nb", "4a", 0.1741, 0.7983, 0.7542], ["O", "4a", 0.004, 0.6252, 0.9784], ["O", "4a", 0.0426, 0.017, 0.5188], ["O", "4a", 0.0683, 0.29, 0.24], ["O", "4a", 0.068, 0.3289, 0.7314], ["O", "4a", 0.0737, 0.6126, 0.4762], ["O", "4a", 0.1026, 0.9271, 0.2657], ["O", "4a", 0.1099, 0.9082, 0.7353], ["O", "4a", 0.1169, 0.2186, 0.9975], ["O", "4a", 0.1209, 0.1888, 0.4943], ["O", "4a", 0.1445, 0.5024, 0.7411], ["O", "4a", 0.1536, 0.4838, 0.2353], ["O", "4a", 0.1561, 0.777, 0.5152], ["O", "4a", 0.1676, 0.7673, 0.0042], ["O", "4a", 0.1783, 0.0952, 0.7489], ["O", "4a", 0.1902, 0.0843, 0.2451], ["O", "4a", 0.2219, 0.7217, 0.7111], ["O", "4a", 0.2279, 0.7214, 0.268]]}}, "measured": ["The calculation began from the structure of COD 1001842 (Gasperin and Bihan, Journal of Solid State Chemistry, 1982, doi:10.1016/0022-4596(82)90251-1)."], "notes_on_the_results": {"notes": ["Relaxed K₄Nb₆O₁₇: space group Pnma, 108 atoms in the primitive cell, 16.67 Å³ per atom, 3.64 g/cm³", "The crystal began in space group Pna2_1 with 108 atoms in the primitive cell, and ended within 0.03 Å of this higher symmetry.", "Neighbours: K1 has 5 O (4 at 2.68 to 2.79 and 1 at 3.23 Å) [1 more O at 3.55 Å]. K2 has 9 O at 2.75 to 3.37 Å [1 more O at 3.77 Å]. K3 has 9 O at 2.86 to 3.36 Å [1 more O at 3.47 Å]. K4 has 8 O at 2.95 to 3.24 Å [1 more O at 3.47 Å]. Nb1 and Nb3 have 6 O at 1.84 to 2.39 Å [NbO₆ octahedron, uneven bonds, angles 76 to 105°]. Nb2 has 6 O (5 at 1.78 to 2.07 and 1 at 2.50 Å) [NbO₆ octahedron, uneven bonds, angles 72 to 109°]. Nb4 has 6 O at 1.79 to 2.36 Å [NbO₆ octahedron, uneven bonds, angles 72 to 102°]. O1 has 2 Nb at 1.94 Å (166° apart). O2 has 2 Nb at 1.97 Å (166° apart) and 2 K at 3.02 and 3.36 Å. O3 has 3 Nb (2 at 2.09 and 1 at 2.17 Å). O4 has 4 Nb (2 at 2.06, 1 at 2.39 and 1 at 2.50 Å, the nearest two 162° apart). O5 has 2 Nb at 1.84 and 2.07 Å (173° apart) and 1 K at 3.23 Å. O6 has 2 Nb at 1.94 and 1.99 Å (119° apart) and 1 K at 2.68 Å. O7 has 1 Nb at 1.78 Å and 2 K at 2.78 and 2.79 Å. O8 has 2 Nb at 1.99 and 2.00 Å (113° apart) and 2 K at 2.79 and 3.24 Å. O9 has 3 Nb (1 at 1.95, 1 at 2.24 and 1 at 2.36 Å) and 1 K at 2.75 Å. O10 has 2 Nb at 1.85 and 2.17 Å (177° apart) and 3 K (1 at 3.24, 1 at 3.25 and 1 at 3.29 Å). O11 has 2 Nb at 1.95 and 2.04 Å (114° apart) and 2 K at 2.94 and 2.95 Å. O12 has 1 Nb at 1.79 Å and 4 K at 2.86 to 3.29 Å. The shortest Nb–Nb distance is 3.32 Å, K–K 3.65 Å and K–Nb 3.78 Å.", "DFT ends in this structure both from the starting structure and from a learned potential's guess.", "Formation energy: −2.464 eV per atom, from bcc K (space group Im-3m), bcc Nb (space group Im-3m) and O₂ molecules.", "Magnetism: no moments survive from a start with parallel spins.", "Band gap (revPBE): 2.82 eV, direct, at Γ. The valence bands are as high at the zone-boundary point k = (0, 0, 0.5), to within 0.01 eV. Here k is in the reciprocal axes of the conventional cell."]}, "run_times": {"this_calculation": ["The learned potential PET-MAD, first guess at the structure, which DFT may not use (108 atoms): 39 s on 4 vCPUs (AMD EPYC).", "revPBE single point, 2 runs (108 atoms, 12 k-points, spin-polarised): 6.1 to 6.4 min each on 16 vCPUs (Intel Xeon).", "revPBE relaxation, 3 runs (108 atoms): from 76 s (9 k-points, 8 steps) to 3.6 min (12 k-points, 12 steps) on 16 vCPUs, summing to 8.3 min.", "revPBE single point with band energies, 2 runs (108 atoms, 12 k-points): 1.9 min (bands at 31 k-points) and 2.6 min (bands at 16 k-points) on 16 vCPUs (AMD EPYC).", "Together these used 6.8 vCPU-hours."]}}